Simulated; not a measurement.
{"formula": "ZnSiO3", "space_group": "C2/c", "property": "point defect", "of": {"defect": "Si vacancy"}, "method": {"name": "r²SCAN supercell at one k-point, searched from several starting structures in PBEsol, corrected for its size, and set against HSE06's band edges", "program": "VASP 6.6.1, with our DFT code for the band edges and the permittivity, and pydefect 0.10.1 for the correction", "known_error": "This sort of defect wasn't checked systematically, but donors' levels deeper than 0.1 eV were 0.4 eV from measured ones on average, and anion vacancies' 0.6 eV; formation energies were 0.5 eV off for Schottky and Frenkel pairs, nearly all in halides, and a like calculation of neutral oxygen vacancies was 0.8 eV off."}, "notes": ["Charges from +4 to −4 were calculated, in a supercell of 80 atoms whose images lie 9.8 Å apart. There, at one mean-value k-point, away from Γ, VASP relaxed 78 defect structures with PBEsol, and then, with r²SCAN, the best at each charge that the defect held. A relaxation stops, often at its first step in the second functional, once it is predicted to gain under 4 meV more in the first or 8 meV in the second, and that gain is counted. One that runs out of steps may have up to 50 meV left. The size correction (after Kumagai and Oba) uses a static permittivity of 6.1 to 9.9 by axis.", "The remaining notes are on the crystal's structure and ground state.", "The measured crystal that matches it was made under high pressure, and may be only metastable at normal pressure.", "The gap in r²SCAN is typically 20 to 30% too narrow, by our tests."], "caution": "Some of these results are doubtful; see the notes after them.", "structure": {"cell": {"a": 9.8, "b": 9.204, "c": 5.294, "beta": 111.72}, "sites": [["Zn", "4e", 0, 0.109, 0.25], ["Zn", "4e", 0, 0.766, 0.25], ["Si", "8f", 0.1976, 0.4154, 0.2334], ["O", "8f", 0.1207, 0.2606, 0.1253], ["O", "8f", 0.1231, 0.0865, 0.644], ["O", "8f", 0.1448, 0.4735, 0.4737]], "relaxed_in": "r²SCAN", "starting_structure": "a measured one from the Crystallography Open Database"}, "values": {"stable_charges": null, "transition_levels": null, "formation_energy_with_fermi_level_at_valence_band_top_eV": null, "formation_energy_with_fermi_level_in_mid_gap_eV": null}, "ground_state": {"method": "r²SCAN", "program": "our DFT code", "energy_above_hull_meV_per_atom": 28, "magnetic_order": "none"}, "notes_on_the_results": {"notes": ["The band edges are HSE06's, by our DFT code, 5.5 eV apart. Aligned by the mean electrostatic potential, HSE06's valence-band top lies 0.98 eV below r²SCAN's, and its conduction-band bottom 0.37 eV above r²SCAN's, whose gap is 4.19 eV with the supercell's settings. Unless it is said below, a deep level stays put while those edges move, so its depth changes by that edge's shift.", "The defect's levels aren't settled, since at a charge of +2 and −4 the whole cell rearranged. Started from the same rearrangement, the perfect supercell gains nothing that matters in PBEsol, so the rearrangement is the defect's own, and reaches too far for this cell.", "The study goes on without counting those runs of the defect, so none of the numbers below is settled. As the Fermi level rises through the gap, the defect's charge goes from +3 to +2, then +1, then 0, then −3, then −4. (+3/+2) lies 0.28 eV above the valence-band top and 5.26 eV below the conduction-band bottom. (+2/+1) lies 1.26 eV above the valence-band top and 4.28 eV below the conduction-band bottom. (+1/0) lies 1.56 eV above the valence-band top and 3.99 eV below the conduction-band bottom. (0/−3) lies 2.54 eV above the valence-band top and 3.00 eV below the conduction-band bottom. It takes more than one electron at once (negative U), and there the charge −1 lies 0.25 eV higher and −2 lies 0.55 eV higher. (−3/−4) lies 3.84 eV above the valence-band top and 1.71 eV below the conduction-band bottom.", "At a charge of −4, one Zn atom nearby moves 3.3 Å, into the empty site, and then has 4 O at 1.89 to 1.98 Å. At a charge of −3, with one unpaired electron and 79% of the atoms' spin on one O, one Zn atom nearby moves 3.4 Å, into the empty site, and then has 4 O at 1.88 to 1.94 Å. At a charge of 0, one O atom nearby moves 1.7 Å, into the empty site, and then has 2 O at 1.46 Å, while one other O atom moves 1.0 Å away from the site. At a charge of +1, with one unpaired electron and 72% of the atoms' spin on three O, one O atom nearby moves 1.7 Å, into the empty site, and then has 2 O at 1.38 to 1.46 Å, while one other O atom moves 1.0 Å away from the site. At a charge of +2, one O atom nearby moves 1.4 Å, into the empty site, and then has 2 O at 1.37 to 1.51 Å, while one other O atom moves 1.4 Å towards the site, and 4 atoms have between them formed 3 O–O bonds of 1.37 to 1.51 Å.", "Formation energy, not settled: 5.45 eV with the Fermi level in mid-gap (3.03 eV at the valence-band top and −4.57 eV at the conduction-band bottom), under the conditions of growth that favour the defect most, with a chemical potential, counted from the element at 0 K, of −6.86 eV for Si, in equilibrium with O₂ gas at 1000 K and 1 bar and solid SiO₂ from the Materials Project. Under the conditions that favour it least, it costs 4.58 eV more. Where the energy is below zero, the defect would form until it had moved the Fermi level. These energies put the crystal 28 meV per atom above its competing phases of other formulas, which is within the functional's error, so it is taken as level with them, which narrows the chemical potentials' range or fixes them.", "At a charge of −1 the defect can capture a hole from the valence-band top, which frees 2.79 eV. Its luminescence isn't settled, since its levels aren't, so these numbers are only for information. The atoms then move, by 7.0 amu^½ Å in mass-weighted distance, and give 1.80 eV to phonons, so the emission peaks at 0.99 eV. Of that relaxation, 0.35 eV is the correction for the cell's size, mostly for the ions' polarisation beyond it. The motion and its forces are only those within the cell. By the forces that set off that motion, the phonons' mean energy is 26 meV, and so the Huang–Rhys factor is 68. That makes the band 0.51 eV wide at half its height in the cold, and 0.75 eV at 300 K. The two states' parabolas cross 0.14 eV up, which is the classical barrier to capture without light. Any error in HSE06's gap passes into these energies. This capture is at the level (0/−1), 2.79 eV above the valence-band top and 2.75 eV below the conduction-band bottom. That isn't among the levels above, since the state at a charge of −1 misses being stable by 0.25 eV where it comes nearest. In that state, with one unpaired electron and 81% of the atoms' spin on two O, one O atom nearby moves 1.3 Å, and then has 1 O at 1.43 Å, while one other O atom moves 0.9 Å away from the site.", "At a charge of +2, 0, −3 and −4 at least one starting structure didn't settle, or rearranged the whole cell, and is left out. At a charge of −2 or above, the vacancy's holes can bond the anions around it in many ways. So further starting structures brought those anions together, or moved one towards the empty site. The most promising new structures, if any, were also relaxed in r²SCAN, and count where it finds them clearly lower. A still lower one isn't ruled out. That near the valence-band top, and at so high a charge, (+3/+2) may not lie in the gap at all, given the error of the correction for the cell's size.", "These further numbers aren't settled. States at a charge of +2 and −4 aren't counted, since the whole cell rearranged. If they are counted, then by r²SCAN's own states, at +4, +3, +2, +1, 0, −1, −2, −3 and −4, (+3/+2) lies 0.11 eV above the valence-band top, (+2/+1) lies 1.43 eV above the valence-band top and (−3/−4) lies 2.29 eV below the conduction-band bottom.", "At a charge of −4 and −3 it has in effect become Zn on Si's site beside a vacancy of Zn. No barrier to that change was calculated, so a plain vacancy may persist, with other levels. Only the nearest neighbours are listed, so longer bonds may be left out."]}, "run_times": {"this_property": ["Our DFT code, r²SCAN single point (20 atoms, 45 k-points): 14 s on 4 vCPUs (Intel Xeon Platinum 8259CL).", "Our DFT code, HSE06 single point with band energies (20 atoms, 24 k-points, bands at 1 k-point): 40 s on 16 vCPUs (AMD EPYC).", "Our DFT code, r²SCAN single point with band energies (20 atoms, 90 k-points, bands at 4 k-points): 15 s on 4 vCPUs (AMD EPYC).", "Our DFT code, r²SCAN DFPT Γ-point phonons, permittivity and Born charges with their ground state (20 atoms, 45 k-points, further k-points of its own for the field's response): 4 s on one H100 GPU.", "pydefect, finite-size charge corrections, 76 runs: 1 to 4 s each on 4 vCPUs, summing to 3.0 min.", "Its runs, timed or not, include those on the perfect crystal, and any on an element, but not those behind its hull of competing phases."]}}